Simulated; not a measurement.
{"material": "amorphous Si₂N₂O", "defect": "Tl in place of Si", "method": "These results are calculated by density functional theory, in the hybrid HSE06 unless a key names another functional. The film is modelled by 6 periodic cells, with no surface, which were chosen from 32 for a low energy, a wide gap and few dangling bonds. First the learned potential PET-MAD-S 1.6 quenched 1 from the melt at about 60 K/ps, with springs to keep hot anions from pairing; learned NEP potentials quenched 5 from the melt at about 4 K/ps and a chosen density, with springs against gas molecules, and the learned PET-MAD-S 1.6 annealed those. r²SCAN then aged each by keeping whichever of over 100 local disturbances lowered it, and r²SCAN+rVV10 relaxed it to zero stress. Plain r²SCAN then relaxed its atoms once more. Each site is a random Si atom of a cell. The film only relaxes about the defect, and isn't melted or annealed with it, so an impurity that was there during growth may be bonded otherwise. Our plane-wave PAW DFT code relaxed each charge at fixed volume and spin, first in r²SCAN (500 eV) from distorted starts and from the neighbouring charges' structures, and then in HSE06 (450 eV) from the best of those, at the k-point (¼, ¼, ¼), with Γ too for the band edges. Spin–orbit coupling and zero-point motion are left out. Charged cells have Kumagai and Oba's correction, and vertical levels that of Gake et al., both in our own code, with the film's dielectric constants from perturbation theory in r²SCAN, at Γ in one to three of its cells.", "known_error": "In our tests, mostly on vacancies, H and main-group guests in oxides and nitrides, a site's thermodynamic level in HSE06 moved by 0.05 eV in VASP at the same structures (root mean square), by 0.2 in a cell four times as large, and by 0.2 with 60% more starts, which moved a mean of six sites by 0.1. Most hardly moved, and a few by 1 eV or more. Those starts moved HSE06's vertical levels by 0.4 eV, and formation energies in both HSE06 and r²SCAN by 0.2, apart from two sites in Si₃N₄. Where we compared them, HSE06's gaps of such cells lay from about 1.5 eV under measured ones (SiO₂ and AlN) to about 1 over (Nb₂O₅), so whether a level near an edge is in a real film's gap isn't settled.", "check_against_measurements": "We found no measured level of an identified defect in an amorphous nitride. In HSE06, eleven vertical levels in amorphous oxides were 0.9 eV from measured absorption, photoemission and detrapping energies (root mean square), which misses our bar of 0.6, though an absorption also has the attraction that these leave out. The error in a change was 1.2 eV, against 2.1 for predicting none. HSE06's thermodynamic levels in two silicate glasses failed against redox potentials in melts: under 80% of pairs were in order, and changes were worse than predicting none. A melt compensates each charge and these cells don't, and the errors follow the defect's charge, by about 1 eV for each unit.", "definitions": "A level is the Fermi level at which two relaxed charges are equal in energy, whatever barrier lies between them. A vertical level keeps the atoms of its first charge, and has no attraction between electron and hole. Each method's edges are its own highest filled and lowest empty levels of the same cell with nothing added. They can be tail states, and they and the film's own traps can lie on the miscoordinated atoms that a fast quench leaves. U is the level at which a charge gains an electron less that at which it loses one. It is given only at sites where every carrier is on or beside the defect, and the spin on the Tl changes in both steps with no bond between anions made or broken, so its mean needn't be the difference of the mean levels. A carrier counts as spread if under about half of it lies in a sphere of 15 atoms' volume. So small a cell can't hold a shallow, hydrogen-like state. A state with no unpaired electron is spin-restricted. Each method has its own state of each charge, which is the lowest that it found, except that one with a spread carrier has to be 0.7 eV lower to count, and one with a carrier trapped elsewhere 0.5 eV. Charges that weren't tried can be lower, as the film itself can trap further carriers. A bond is any contact within 0.45 Å of the covalent radii's sum that no third atom bridges at over 80°. Formation energies have the Fermi level at the method's own valence edge, and exchange atoms with hcp Tl and Si. They leave out what the glass itself gained, where undoing the defect shows a gain. If the Tl held all the change, its formal valence would be the charge plus 4.", "charges_tried": ["0", "−1", "−2"], "charges_left_out_as_too_large_for_the_cell": ["−3"], "sites": 6, "levels": [{"charges": "0/−1", "above_valence_edge_in_hse06_ev": {"mean": 0.82, "standard_deviation": 0.47, "sites": 6}, "below_conduction_edge_in_hse06_ev": {"mean": 3.86, "standard_deviation": 0.55, "sites": 6}, "above_valence_edge_by_site_in_hse06_ev": [0.85, 0.93, 0.61, 0.65, 0.25, 1.66], "above_valence_edge_where_all_carriers_are_on_or_beside_the_defect_in_hse06_ev": {"mean": 0.92, "standard_deviation": 0.58, "sites": 4}, "above_valence_edge_in_r2scan_ev": {"mean": 0.36, "standard_deviation": 0.37, "sites": 6}, "notes_on_hse06": ["At 4 of the 6 sites the spin changes on the atoms beside the Tl, and hardly on the Tl itself.", "At 2 of the 6 sites a carrier lies mainly on the film's atoms beyond the defect's first neighbours at charge 0, in a trap that the film has anyway or that the defect made."]}, {"charges": "−1/−2", "above_valence_edge_in_hse06_ev": {"mean": 3.53, "standard_deviation": 0.57, "sites": 6}, "below_conduction_edge_in_hse06_ev": {"mean": 1.16, "standard_deviation": 0.46, "sites": 6}, "above_valence_edge_by_site_in_hse06_ev": [3.91, 4.27, 2.61, 3.25, 3.47, 3.66], "above_valence_edge_where_all_carriers_are_on_or_beside_the_defect_in_hse06_ev": {"mean": 3.31, "standard_deviation": 0.54, "sites": 4}, "above_valence_edge_in_r2scan_ev": {"mean": 2.7, "standard_deviation": 0.61, "sites": 6}, "notes_on_hse06": ["At 2 of the 6 sites a carrier lies mainly on the film's atoms beyond the defect's first neighbours at charge −2, in a trap that the film has anyway or that the defect made."]}], "vertical_levels": [{"from_charge": "0", "to_charge": "−1", "above_valence_edge_in_hse06_ev": {"mean": 2.12, "standard_deviation": 0.76, "sites": 4}, "below_conduction_edge_in_hse06_ev": {"mean": 2.65, "standard_deviation": 0.87, "sites": 4}, "above_valence_edge_by_site_in_hse06_ev": [1.9, 2.02, null, null, 1.37, 3.18], "notes_on_hse06": ["At 2 of the 6 sites there is no value, as a carrier lay away from the defect, the orbital nearest the gap wasn't the defect's, the changed state wasn't found on it, or a calculation failed. The mean leaves such sites out."]}, {"from_charge": "−1", "to_charge": "0", "above_valence_edge_in_hse06_ev": {"mean": 0.25, "standard_deviation": 0.1, "sites": 2}, "below_conduction_edge_in_hse06_ev": {"mean": 4.38, "standard_deviation": 0.11, "sites": 2}, "above_valence_edge_by_site_in_hse06_ev": [null, 0.17, null, null, null, 0.32], "notes_on_hse06": ["At 4 of the 6 sites there is no value, as a carrier lay away from the defect, the orbital nearest the gap wasn't the defect's, the changed state wasn't found on it, or a calculation failed. The mean leaves such sites out."]}, {"from_charge": "−1", "to_charge": "−2", "above_valence_edge_in_hse06_ev": {"mean": 5.31, "standard_deviation": 0.55, "sites": 4}, "below_conduction_edge_in_hse06_ev": {"mean": -0.6, "standard_deviation": 0.3, "sites": 4}, "above_valence_edge_by_site_in_hse06_ev": [5.84, null, 4.75, 5.73, 4.94, null], "notes_on_hse06": ["At 4 of the 6 sites it lies within the conduction band.", "At 2 of the 6 sites there is no value, as a carrier lay away from the defect, the orbital nearest the gap wasn't the defect's, the changed state wasn't found on it, or a calculation failed. The mean leaves such sites out."]}, {"from_charge": "−2", "to_charge": "−1", "above_valence_edge_in_hse06_ev": {"mean": 1.76, "standard_deviation": 0.64, "sites": 4}, "below_conduction_edge_in_hse06_ev": {"mean": 2.95, "standard_deviation": 0.35, "sites": 4}, "above_valence_edge_by_site_in_hse06_ev": [2.36, null, 0.94, 1.59, 2.16, null], "notes_on_hse06": ["At 2 of the 6 sites there is no value, as a carrier lay away from the defect, the orbital nearest the gap wasn't the defect's, the changed state wasn't found on it, or a calculation failed. The mean leaves such sites out."]}], "states_in_hse06": [{"charge": "0", "sites_by_where_its_carriers_lie": {"on or beside the defect": 4, "some trapped elsewhere in the film": 2}, "sites_where_it_is_the_lowest_of_the_charges_tried_somewhere_in_the_gap": 6, "sites_by_unpaired_electrons": {"1": 6}, "sites_by_element_with_most_spin": {"N": 6}, "the_guests_spin_and_bonds_are_of": "the 4 of these sites with no carrier elsewhere", "spin_on_the_added_Tl_where_the_state_has_unpaired_electrons": {"mean": 0.0, "standard_deviation": 0.0, "sites": 4}, "bonds_of_the_added_Tl": {"N": {"mean_number": 3.2, "mean_length_angstrom": 2.16}, "O": {"mean_number": 0.8, "mean_length_angstrom": 2.16}}, "formation_energy_in_r2scan_ev": {"mean": 7.16, "standard_deviation": 1.36, "sites": 6}}, {"charge": "−1", "sites_where_it_is_the_lowest_of_the_charges_tried_somewhere_in_the_gap": 6, "sites_by_unpaired_electrons": {"0": 6}, "bonds_of_the_added_Tl": {"N": {"mean_number": 3.5, "mean_length_angstrom": 2.15}, "O": {"mean_number": 0.5, "mean_length_angstrom": 2.15}}, "formation_energy_in_r2scan_ev": {"mean": 7.52, "standard_deviation": 1.34, "sites": 6}}, {"charge": "−2", "sites_by_where_its_carriers_lie": {"on or beside the defect": 4, "some trapped elsewhere in the film": 2}, "sites_where_it_is_the_lowest_of_the_charges_tried_somewhere_in_the_gap": 6, "sites_by_unpaired_electrons": {"1": 6}, "sites_by_element_with_most_spin": {"Tl": 4, "Si": 2}, "the_guests_spin_and_bonds_are_of": "the 4 of these sites with no carrier elsewhere", "spin_on_the_added_Tl_where_the_state_has_unpaired_electrons": {"mean": 0.44, "standard_deviation": 0.03, "sites": 4}, "bonds_of_the_added_Tl": {"N": {"mean_number": 2.2, "mean_length_angstrom": 2.23}, "O": {"mean_number": 0.5, "mean_length_angstrom": 2.18}}, "formation_energy_in_r2scan_ev": {"mean": 10.22, "standard_deviation": 1.88, "sites": 6}}], "film": {"cells": 6, "atoms_in_a_cell": {"N": 44, "O": 22, "Si": 44}, "atoms_of_all_its_cells_by_number_of_bonds_in_r2scan": {"N": {"2": 3, "3": 257, "4": 4}, "O": {"2": 128, "3": 4}, "Si": {"4": 259, "5": 5}}, "density_in_r2scan_rvv10_g_per_cm3": 2.84, "static_dielectric_constant_in_r2scan": 6.31, "electronic_dielectric_constant_in_r2scan": 3.33, "gap_in_hse06_ev": 4.68, "gap_in_r2scan_ev": 3.73, "cells_found_to_trap_one_hole_stably_with_nothing_added_in_hse06": "6 of 6", "level_of_that_hole_above_valence_edge_in_hse06_ev": {"mean": 0.44, "standard_deviation": 0.3, "sites": 6}, "cells_found_to_trap_one_electron_stably_with_nothing_added_in_hse06": "6 of 6", "level_of_that_electron_above_valence_edge_in_hse06_ev": {"mean": 3.75, "standard_deviation": 0.5, "sites": 6}}, "run_times": ["a batch of r²SCAN relaxations in our DFT code, 77 runs (110 atoms): 11 to 719 s each on 16 vCPUs (AMD EPYC).", "a batch of r²SCAN single points in our DFT code, 6 runs (110 atoms): 8 to 13 s each on 16 vCPUs (AMD EPYC).", "a batch of HSE06 relaxations in our DFT code, 32 runs (110 atoms): 55 to 1,758 s each on 16 vCPUs (AMD EPYC, Intel Xeon).", "a batch of HSE06 single points in our DFT code, 12 runs (110 atoms): 23 to 336 s each on 16 vCPUs (AMD EPYC, Intel Xeon)."]}